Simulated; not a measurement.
{"formula": "ZrSe2S", "space_group": "P2_1/m", "property": "surface energy and band edges", "of": {"face": "(1 0 0)", "termination": "Se, with Zr at 1.40 Å beneath it as cut"}, "method": {"name": "r²SCAN+rVV10 on a slab, with HSE06 for the band edges that are marked so", "program": "dft", "known_error": "In our tests on ten faces, ionisation energies were on average 0.4 eV off in HSE06 and 0.8 in r²SCAN, and up to 1.1 and 1.7 too low (MgO), and seven faces' affinities 0.3 and 0.4 eV off on average, and up to 0.9 and 1.2; the surface energy is untested."}, "notes": ["The band edges are the crystal's own, and leave out the face's states in the gap.", "Layers, chains or molecules can stay where the learned potential left them, with forces under the limit, so the outer atoms' moves are unsure.", "The cut isn't flat, but goes round some atoms.", "The cut breaks 5.8 Zr–S (2.80 Å) bonds per nm², for the two new faces together.", "The slab is bare and stoichiometric. A learned potential (PET-OMat) chose its cut and starting positions, from which r²SCAN+rVV10 relaxed it, with its middle held. A reconstruction may have been missed."], "caution": "The crystal's structure or ground state is in some doubt; see the notes after the results.", "values": {"surface_energy_J_per_m2": 0.38, "ionisation_energy_eV": 5.5, "electron_affinity_eV": 4.71, "ionisation_energy_hse06_eV": 5.75, "electron_affinity_hse06_eV": 4.47, "gap_at_face_eV": 0.59, "filled_surface_states_above_valence_top_eV": 0.2, "tensile_surface_stress_averaged_over_directions_N_per_m": 0.0, "outer_atoms_move_out_from_slab_middle_A": {"Se": 0.05}}, "structure": {"cell": {"a": 5.288, "b": 3.709, "c": 9.36, "beta": 97.61}, "sites": [["Zr", "2e", 0.2167, 0.25, 0.3536], ["Se", "2e", 0.0512, 0.25, 0.8226], ["Se", "2e", 0.6108, 0.25, 0.8305], ["S", "2e", 0.7375, 0.25, 0.4497]], "relaxed_in": "r²SCAN+rVV10", "starting_structure": "a calculated one from the Open Quantum Materials Database", "slab": {"atoms": 32, "thickness_A": 21.0, "surface_cell": {"a": 3.71, "b": 9.36, "gamma": 90.0}}}, "ground_state": {"method": "r²SCAN+rVV10", "program": "dft", "energy_above_hull_meV_per_atom": 0, "magnetic_order": "none"}, "notes_on_the_results": {"notes": ["Another cut of this face gives 0.36 J/m².", "The remaining notes are on the crystal's structure and ground state.", "At its size, the gap in r²SCAN+rVV10 is typically 20 to 40% too narrow, by our tests, and can be under half the real one."]}, "run_times": {"this_property": ["The learned potential PET-OMat, first guess at the structure, which DFT may not use (8 atoms): 11 s on 4 vCPUs (Intel Xeon).", "The learned potential PET-OMat, screening and relaxations of candidate slabs, 3 runs (at most 128 atoms): from 32 s (1 face) to 4.1 min (14 faces) on 16 vCPUs (AMD EPYC), summing to 5.2 min.", "r²SCAN+rVV10 relaxation in a fixed cell (16 atoms, 20 k-points, cell with vacuum, 6 steps): 22 s on 4 vCPUs (Intel Xeon 6975P-C).", "r²SCAN+rVV10 relaxation in a fixed cell, 7 runs (cell with vacuum): from 17 s (24 atoms, 10 k-points, 5 steps) to 36 s (40 atoms, 10 k-points, 6 steps) on 16 vCPUs (AMD EPYC), summing to 2.7 min.", "r²SCAN+rVV10 single point, 11 runs: from 9 s (8 atoms, 60 k-points) to 33 s (24 atoms, 12 k-points, cell with vacuum) on 4 vCPUs, summing to 3.4 min.", "r²SCAN+rVV10 single point, 6 runs (cell with vacuum): from 10 s (24 atoms, 18 k-points) to 28 s (32 atoms, 24 k-points) on 16 vCPUs (AMD EPYC), summing to 1.9 min.", "r²SCAN+rVV10 single point with band energies, 4 runs (cell with vacuum): from 36 s (32 atoms, 24 k-points, bands at 21 k-points) to 53 s (24 atoms, 48 k-points, bands at 33 k-points) on 16 vCPUs, summing to 2.7 min.", "r²SCAN+rVV10 single point with band energies, 2 runs (8 atoms, bands at 1 k-point): 7 s (40 k-points) and 10 s (80 k-points) on 4 vCPUs (AMD EPYC).", "HSE06 single point with band energies (8 atoms, 80 k-points, bands at 3 k-points): 24 s on 16 vCPUs (Intel Xeon).", "HSE06 single point, 4 runs (cell with vacuum): from 26 s (16 atoms, 20 k-points) to 56 s (24 atoms, 10 k-points) on 16 vCPUs (AMD EPYC), summing to 3.0 min.", "Together these used 4.5 vCPU-hours.", "These runs were for 4 cuts of its faces together."]}}